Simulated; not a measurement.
{"formula": "Ag2OsCl6", "space_group": "R-3", "property": "effective masses", "method": {"name": "r²SCAN+rVV10 without spin–orbit coupling or phonons, as the bare bands' conductivity masses, averaged over each edge's carriers at 300 K", "program": "The DFT code and BoltzTraP2 26.3.1", "known_error": "We have no test on magnets, whose masses depend strongly on the functional."}, "notes": ["A carrier's mass is the harmonic mean over directions.", "The distance to the next band is the least at one k-point, among the states within 0.1 eV of the edge.", "The masses are averaged over magnetic domains.", "Spin–orbit coupling on its heavy atoms can change the masses markedly.", "The moments are held in their order, which a real crystal may have lost at 300 K. Another order, even of nearly the same energy, can halve or double a heavy mass.", "The remaining notes are on the crystal's structure and ground state.", "Without a U, the gap in r²SCAN+rVV10 of a compound with moments on an open d shell can be several times too narrow.", "The magnetic orders were compared without spin–orbit coupling, which is strong on Os, and can change which is lowest.", "r²SCAN+rVV10 can choose the wrong magnetic order, or give one to a crystal that really has none."], "caution": "Some of these results are doubtful; see the notes after them.", "values": {"electron_mass_mₑ": 2.5, "electron_masses_by_direction_mₑ": {"in the ab plane": 3.6, "along c": 1.6}, "electron_density_of_states_mass_mₑ": 2.3, "effective_density_of_conduction_states_at_300_K_per_cm3": 9e+19, "distance_to_the_next_conduction_band_of_its_spin_eV": 0.05, "hole_mass_mₑ": 2.7, "hole_masses_by_direction_mₑ": {"in the ab plane": 3.1, "along c": 2.2}, "hole_density_of_states_mass_mₑ": 4.7, "effective_density_of_valence_states_at_300_K_per_cm3": 2.5e+20, "distance_to_the_next_valence_band_of_its_spin_eV": 0.32}, "structure": {"cell": {"a": 6.474, "c": 16.421}, "sites": [["Ag", "6c", 0, 0, 0.2499], ["Os", "3a", 0, 0, 0], ["Cl", "18f", 0.0521, 0.3177, 0.0815]], "relaxed_in": "r²SCAN+rVV10", "starting_structure": "a calculated one, made by putting other elements into a structure from the Materials Project or the Crystallography Open Database and relaxing it with the learned potential PET-OMat"}, "ground_state": {"method": "r²SCAN+rVV10", "program": "dft", "energy_above_hull_meV_per_atom": 0, "magnetic_order": "antiferromagnetic"}, "notes_on_the_results": {"notes": ["The gap of these bands, 0.20 eV, is well under HSE06's, 1.29, so their edges may be other states than the real ones, or have other shapes.", "The magnetic cell is twice as large as the crystal's primitive cell. That folds the bands, so the next band can be the same one, brought from another wavevector.", "The remaining notes are on the crystal's structure and ground state.", "The crystal's relaxation moved far from the starting structure.", "In its magnetic order, a distortion strains the crystal by up to 1.5% and shifts atoms by up to 0.10 Å, which is averaged out in the structure that is given."]}, "run_times": {"this_property": ["r²SCAN+rVV10 single point with band energies, 5 runs (18 atoms, 256 k-points, spin-polarised): from 49 s to 3.1 min (both of those: bands at 320 k-points) on 16 vCPUs, summing to 8.0 min.", "BoltzTraP2, band interpolation and Boltzmann transport (18 atoms, 8 bands, 411 irreducible k-points): 6 s on 4 vCPUs (Intel Xeon).", "Together these used 2.1 vCPU-hours."]}}